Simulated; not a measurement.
{"formula": "Sc3IrO", "space_group": "R-3c", "property": "Mössbauer parameters", "of": {"nucleus": "193Ir"}, "method": {"name": "r²SCAN", "program": "dft", "known_error": "These runs use the DFT code's usual PAW data, as the ground state did."}, "notes": ["The hyperfine field rests on the calculated magnetic order, leaves out its orbital and dipolar parts, which can be as large, and isn't given as a value. It has hardly been tested at this nucleus, and may be several times off.", "Spin–orbit coupling is left out, which can move the gradients at and beside Ir. In our tests it moved some heavy elements' by next to nothing, and Bi's in Bi₂Se₃ by over half.", "The gradients are those of the magnetic state, whose order, uneven filling of the orbitals or slight distortion can give a site a gradient or an asymmetry that the structure's symmetry forbids.", "The remaining notes are on the crystal's structure and ground state.", "r²SCAN can give a metal moments that are too large, or that the real one lacks, and can choose the wrong order."], "values": {"sites": {"Ir": {"isomer_shift_mm_per_s": 1.87, "quadrupole_splitting_mm_per_s": -4.77, "Vzz_1e21_V_per_m2": -30.9, "asymmetry": 0, "Vzz_axis": "along c", "contact_hyperfine_field_T": null}}}, "structure": {"cell": {"a": 6.12, "c": 14.881}, "sites": [["Sc", "18e", 0.4217, 0, 0.25], ["Ir", "6a", 0, 0, 0.25], ["O", "6b", 0, 0, 0]], "relaxed_in": "r²SCAN", "starting_structure": "a guess, made by putting other elements into another crystal's structure, and relaxing or resizing it with learned potentials"}, "ground_state": {"method": "r²SCAN", "program": "dft", "energy_above_hull_meV_per_atom": 18, "magnetic_order": "ferromagnetic", "kind_of_order_is_decided_in_this_method": false}, "notes_on_the_results": {"notes": ["The parameters are for atoms at rest. Velocities are for the γ ray of 73 keV. The splitting has the sign of eQVzz, for the ground level's tabulated quadrupole moment Q of +751 mb (Stone, IAEA, INDC(NDS)-0833, 2021).", "At Ir the calculation gives a contact hyperfine field of −14.0 T, counted as positive along the crystal's net spin moment.", "By Löwdin's projections in the DFT code, Ir's d orbitals hold 8.12 electrons, and dxy + dx²−y² − (dxz + dyz)/2 − dz² is 0.00, with z along the axis of Vzz. These counts move charge from anions to cations, so they compare only between sites with like neighbours, and to about 0.03 electron. A positive imbalance makes Vzz more positive, but uneven p orbitals, which aren't counted, often outweigh it.", "The isomer shift is against Ir metal, from the density at the nucleus by a straight line that is fitted to the measured shifts of 7 sites. So few sites make the known error itself unsure, and five of them are complex ions, which we calculated in salts of our own choice.", "The remaining notes are on the crystal's structure and ground state.", "The crystal's relaxation began in space group C2/c with 10 atoms in the primitive cell, and ended within 0.03 Å of the higher symmetry of space group R-3c."]}, "run_times": {"this_property": ["r²SCAN single point with electric field gradients (10 atoms, 14×14×14 k-mesh, spin-polarised): 3.4 min on 16 vCPUs (Intel Xeon).", "r²SCAN single point with electric field gradients on a coarser k-mesh as a check (10 atoms, 1,152 k-points, spin-polarised): 3.9 min on 16 vCPUs (Intel Xeon).", "r²SCAN single point (10 atoms, 8×8×8 k-mesh, spin-polarised): 44 s on 16 vCPUs (AMD EPYC).", "Together these used 2.2 vCPU-hours."]}}